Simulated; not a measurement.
{"material": "amorphous BeZrO₃ on GaN", "family": "amorphous insulators on GaN and silicon carbide", "design": {"channel": "GaN", "host": "Zr", "guest": "Be", "share": 0.5, "nitrogen": 0}, "what": "one cell of amorphous BeZrO₃", "formula": "Be23Zr23O69", "method": "Quenched from the melt with the learned potential PET-MAD, which also gave the vibrations, and relaxed with its cell in r²SCAN (our DFT code). The gap with vibrations is from one snapshot, so its difference from the gap at rest is noisy. A gap is at Γ. It passes over one filled level for every 20 anions, and up to as many empty ones that are spread over fewer than ten atoms. The optical permittivity is from r²SCAN in VASP.", "check_against_measurements": {"summary": "Barriers for holes were compared with 18 photoemission values from three groups, mostly of simple oxides on GaN. A change of insulator within one group's values was 0.63 eV off, against 1.03 eV for predicting no change, but among the metal oxides alone it was hardly better than predicting no change. Barriers for electrons failed the same check (1.6 eV off, no better than no change), and oxynitrides, the interface's own dipole and the other properties are unchecked.", "properties": {"barrier for holes": {"bar": "missed, with an error in a change of 0.63 eV, where 0.5 was allowed and predicting no change gives 1.03", "least_change_taken_as_resolved": "0.65 eV"}}, "failed": {"barrier for electrons": "an error in a change of 1.63 eV, against a bar of 0.50 and 1.60 for predicting no change"}}, "known_limit": "Against 12 measured cases on GaN and SiC, ten of this method's conduction edges were within about 0.8 eV, as often high as low. MgO's was about 3 eV too low, and that of an oxide of Al and Ti 1.5 eV too high. So a change in the barrier for electrons between insulators was no better than predicting none.", "caveats": ["By our own rule, a cell is partly crystallised if its cations' strongest Bragg peak is over half a perfect crystal's. Glassy ones have 0.15 to 0.4 of it, and some lie between.", "The hybrid's gaps of these glasses can miss those of real films by about 2 eV either way. Silica's is 9.9 eV against a measured 8.9 (Afanas'ev and Stesmans, 2000), and MgO's barriers on GaN are 2.3 eV for holes and 0.1 for electrons, against a measured 1.2 and 2.8 (Supardan and colleagues, 2019)."], "quench_ps": 15.0, "partly_crystallised": false, "density_g_cm3": 4.53, "optical_permittivity_zz": 4.032, "gap_ev": {"r2scan": 4.19, "hse06": 5.308, "dielectric_dependent_pbe0": 6.06, "dielectric_dependent_pbe0_with_vibrations": 5.928}, "cations": {"Be": {"anions_around": 3.826, "median_bond_angstrom": 1.629}, "Zr": {"anions_around": 6.826, "median_bond_angstrom": 2.154}}, "largest_force_left_ev_angstrom": 0.039, "structure_from_learned_potential": {"lattice_angstrom": [[10.784, 0.0, 0.0], [0.0, 10.784, 0.0], [0.0, 0.0, 10.784]], "sites_fractional": [["O", 0.0903, 0.8072, 0.5105], ["Be", 0.3374, 0.573, 0.9553], ["O", 0.3487, 0.8123, 0.5049], ["O", 0.109, 0.7081, 0.8498], ["Be", 0.9008, 0.5678, 0.2564], ["O", 0.8608, 0.8352, 0.5764], ["Zr", 0.4367, 0.0959, 0.2739], ["Zr", 0.9291, 0.6715, 0.9867], ["Zr", 0.7233, 0.5881, 0.7662], ["O", 0.0427, 0.0071, 0.4176], ["O", 0.3659, 0.2305, 0.9242], ["Be", 0.0804, 0.0361, 0.7406], ["O", 0.7626, 0.1429, 0.181], ["Zr", 0.7377, 0.1981, 0.8323], ["O", 0.0149, 0.081, 0.1121], ["Zr", 0.3223, 0.3896, 0.3839], ["Be", 0.637, 0.0356, 0.4393], ["Zr", 0.2084, 0.9688, 0.5267], ["O", 0.8385, 0.5351, 0.6279], ["Zr", 0.1426, 0.4675, 0.1409], ["O", 0.8291, 0.6658, 0.1595], ["O", 0.3241, 0.6011, 0.7832], ["O", 0.5687, 0.6775, 0.4887], ["O", 0.3758, 0.0483, 0.5782], ["O", 0.7375, 0.7702, 0.3607], ["Zr", 0.1529, 0.6276, 0.4497], ["O", 0.2181, 0.4871, 0.9655], ["O", 0.7927, 0.1134, 0.672], ["Zr", 0.9253, 0.1589, 0.4984], ["O", 0.6589, 0.8139, 0.1208], ["O", 0.9852, 0.2154, 0.3227], ["Zr", 0.1257, 0.0941, 0.267], ["O", 0.2823, 0.9636, 0.3449], ["O", 0.6001, 0.5773, 0.179], ["O", 0.5555, 0.2588, 0.7903], ["O", 0.7858, 0.3779, 0.7858], ["O", 0.1153, 0.2833, 0.0951], ["Be", 0.6917, 0.6518, 0.0898], ["Zr", 0.2865, 0.805, 0.8524], ["O", 0.8605, 0.9171, 0.2287], ["O", 0.6389, 0.7541, 0.7224], ["Be", 0.3395, 0.8068, 0.3621], ["Be", 0.7729, 0.7948, 0.2142], ["O", 0.1745, 0.9089, 0.7105], ["Be", 0.4982, 0.1918, 0.9043], ["Be", 0.9787, 0.9357, 0.1282], ["Zr", 0.605, 0.943, 0.9838], ["O", 0.1198, 0.1419, 0.8309], ["O", 0.4416, 0.8001, 0.2629], ["O", 0.4549, 0.4779, 0.954], ["O", 0.735, 0.6144, 0.9543], ["Be", 0.4488, 0.9173, 0.5794], ["O", 0.5978, 0.9223, 0.5336], ["O", 0.0935, 0.6016, 0.6303], ["Zr", 0.1322, 0.5065, 0.7973], ["Be", 0.439, 0.1723, 0.5415], ["O", 0.9722, 0.5015, 0.9103], ["O", 0.8219, 0.5207, 0.3697], ["O", 0.7902, 0.0469, 0.4219], ["O", 0.6081, 0.988, 0.2969], ["Be", 0.5569, 0.3265, 0.4669], ["Be", 0.5527, 0.8744, 0.2144], ["O", 0.7819, 0.9945, 0.9023], ["Be", 0.7613, 0.0304, 0.2712], ["Be", 0.8079, 0.4485, 0.4993], ["O", 0.5074, 0.2262, 0.1749], ["O", 0.0761, 0.6461, 0.1126], ["O", 0.4703, 0.9692, 0.1178], ["O", 0.0122, 0.3532, 0.7449], ["Zr", 0.2976, 0.86, 0.1369], ["O", 0.9607, 0.9536, 0.7695], ["Zr", 0.5159, 0.4186, 0.1258], ["O", 0.8847, 0.2502, 0.9486], ["Zr", 0.6431, 0.5564, 0.3656], ["Be", 0.9162, 0.3712, 0.8678], ["O", 0.5903, 0.9791, 0.7871], ["Zr", 0.2104, 0.1534, 0.9886], ["O", 0.1491, 0.4685, 0.3505], ["O", 0.2817, 0.2072, 0.3577], ["O", 0.6651, 0.4149, 0.4946], ["Be", 0.0964, 0.7355, 0.2271], ["O", 0.5467, 0.1617, 0.4414], ["Be", 0.6396, 0.801, 0.4629], ["Be", 0.5353, 0.8408, 0.7824], ["O", 0.2313, 0.7212, 0.2985], ["Be", 0.121, 0.2505, 0.7259], ["O", 0.8866, 0.3295, 0.5393], ["Be", 0.8878, 0.3983, 0.6695], ["O", 0.6081, 0.1403, 0.9805], ["O", 0.3109, 0.7098, 0.0204], ["O", 0.4277, 0.3164, 0.5549], ["O", 0.6878, 0.3479, 0.0946], ["Zr", 0.0198, 0.7743, 0.6935], ["O", 0.9521, 0.8595, 0.0076], ["O", 0.9954, 0.6835, 0.3316], ["Zr", 0.9223, 0.848, 0.4031], ["O", 0.25, 0.9474, 0.9622], ["O", 0.3252, 0.4288, 0.194], ["O", 0.0883, 0.1277, 0.6118], ["O", 0.8664, 0.7323, 0.7991], ["Zr", 0.7578, 0.9253, 0.7106], ["O", 0.2395, 0.3534, 0.7334], ["O", 0.5071, 0.413, 0.3394], ["Be", 0.6486, 0.2097, 0.1162], ["O", 0.5433, 0.5213, 0.708], ["O", 0.2762, 0.0799, 0.1507], ["Be", 0.9145, 0.9458, 0.906], ["O", 0.1038, 0.8837, 0.1953], ["O", 0.4152, 0.8301, 0.7043], ["O", 0.3238, 0.5528, 0.5047], ["Zr", 0.4358, 0.6547, 0.6201], ["O", 0.9508, 0.444, 0.18], ["Zr", 0.9068, 0.2624, 0.1385], ["Zr", 0.4201, 0.3903, 0.7789], ["O", 0.4886, 0.8181, 0.9173]]}, "structure_after_r2scan": {"lattice_angstrom": [[10.798, -0.115, 0.006], [-0.115, 10.549, -0.126], [0.006, -0.126, 10.974]], "sites_fractional": [["O", 0.0753, 0.806, 0.5147], ["Be", 0.339, 0.5721, 0.9449], ["O", 0.3047, 0.7747, 0.5002], ["O", 0.1055, 0.7092, 0.8484], ["Be", 0.9025, 0.5695, 0.2582], ["O", 0.8524, 0.8332, 0.5741], ["Zr", 0.4422, 0.0943, 0.2747], ["Zr", 0.9287, 0.6713, 0.9868], ["Zr", 0.7213, 0.5873, 0.769], ["O", 0.0511, 0.0067, 0.4243], ["O", 0.3653, 0.2222, 0.9321], ["Be", 0.0781, 0.034, 0.7426], ["O", 0.7647, 0.1539, 0.1774], ["Zr", 0.7337, 0.2033, 0.8438], ["O", 0.024, 0.0824, 0.1154], ["Zr", 0.3207, 0.3923, 0.3751], ["Be", 0.6419, 0.046, 0.4379], ["Zr", 0.2155, 0.9604, 0.5333], ["O", 0.8431, 0.5437, 0.6322], ["Zr", 0.1489, 0.4768, 0.1384], ["O", 0.8309, 0.6658, 0.1604], ["O", 0.3215, 0.605, 0.784], ["O", 0.5619, 0.6846, 0.4889], ["O", 0.3808, 0.0533, 0.5893], ["O", 0.7325, 0.7716, 0.359], ["Zr", 0.1594, 0.6352, 0.4531], ["O", 0.2173, 0.4885, 0.9628], ["O", 0.7902, 0.1237, 0.6814], ["Zr", 0.9366, 0.1672, 0.4968], ["O", 0.6585, 0.81, 0.1241], ["O", 0.9967, 0.215, 0.3252], ["Zr", 0.134, 0.0875, 0.2739], ["O", 0.2912, 0.9574, 0.3552], ["O", 0.6068, 0.5658, 0.1785], ["O", 0.5542, 0.2543, 0.7977], ["O", 0.7878, 0.3815, 0.7868], ["O", 0.1222, 0.288, 0.0937], ["Be", 0.6965, 0.6436, 0.0925], ["Zr", 0.2813, 0.8045, 0.8474], ["O", 0.8618, 0.922, 0.2313], ["O", 0.6413, 0.7589, 0.727], ["Be", 0.3352, 0.8025, 0.3614], ["Be", 0.7731, 0.7962, 0.2156], ["O", 0.1728, 0.9069, 0.7122], ["Be", 0.4947, 0.1822, 0.9055], ["Be", 0.9791, 0.937, 0.1288], ["Zr", 0.6043, 0.9275, 0.9864], ["O", 0.1202, 0.14, 0.8361], ["O", 0.4461, 0.7929, 0.2733], ["O", 0.4537, 0.4794, 0.9449], ["O", 0.733, 0.6152, 0.956], ["Be", 0.4888, 0.9657, 0.6349], ["O", 0.6082, 0.9349, 0.5352], ["O", 0.0998, 0.5991, 0.6299], ["Zr", 0.1339, 0.5051, 0.7972], ["Be", 0.4392, 0.1765, 0.5405], ["O", 0.9755, 0.5007, 0.9116], ["O", 0.8211, 0.5225, 0.3689], ["O", 0.7951, 0.0587, 0.421], ["O", 0.6136, 0.9915, 0.2969], ["Be", 0.5551, 0.3356, 0.4733], ["Be", 0.5536, 0.8695, 0.2183], ["O", 0.7678, 0.9811, 0.8916], ["Be", 0.7645, 0.0395, 0.2695], ["Be", 0.8091, 0.4575, 0.5009], ["O", 0.5136, 0.227, 0.1786], ["O", 0.0755, 0.6535, 0.108], ["O", 0.4714, 0.9563, 0.1224], ["O", 0.0107, 0.3505, 0.7437], ["Zr", 0.2984, 0.8489, 0.138], ["O", 0.9557, 0.9518, 0.7667], ["Zr", 0.5109, 0.4163, 0.108], ["O", 0.8885, 0.2506, 0.9498], ["Zr", 0.6421, 0.5596, 0.3659], ["Be", 0.919, 0.37, 0.8662], ["O", 0.5709, 0.9873, 0.7594], ["Zr", 0.2094, 0.1442, 0.9927], ["O", 0.1541, 0.4748, 0.3422], ["O", 0.2863, 0.2029, 0.3651], ["O", 0.6654, 0.4261, 0.4993], ["Be", 0.0932, 0.7373, 0.2276], ["O", 0.5461, 0.1663, 0.4416], ["Be", 0.6345, 0.8087, 0.4603], ["Be", 0.5312, 0.8385, 0.7749], ["O", 0.2302, 0.7183, 0.2829], ["Be", 0.1207, 0.2452, 0.7288], ["O", 0.8882, 0.3381, 0.5374], ["Be", 0.888, 0.4015, 0.6703], ["O", 0.5989, 0.1209, 0.9803], ["O", 0.3155, 0.7077, 0.016], ["O", 0.436, 0.3193, 0.5689], ["O", 0.6643, 0.3377, 0.0422], ["Zr", 0.0107, 0.7658, 0.6925], ["O", 0.9461, 0.8657, 0.0066], ["O", 0.9957, 0.6854, 0.3297], ["Zr", 0.9197, 0.849, 0.4058], ["O", 0.2457, 0.9425, 0.9676], ["O", 0.3291, 0.43, 0.1892], ["O", 0.0895, 0.1288, 0.6188], ["O", 0.8661, 0.7277, 0.8048], ["Zr", 0.752, 0.9341, 0.6985], ["O", 0.2394, 0.3483, 0.7356], ["O", 0.505, 0.4149, 0.3485], ["Be", 0.6458, 0.2074, 0.1059], ["O", 0.5401, 0.5247, 0.707], ["O", 0.2816, 0.0773, 0.1574], ["Be", 0.9026, 0.9348, 0.8972], ["O", 0.1023, 0.8869, 0.1989], ["O", 0.4118, 0.8305, 0.6925], ["O", 0.3188, 0.5367, 0.5088], ["Zr", 0.4298, 0.6521, 0.6144], ["O", 0.955, 0.4444, 0.1796], ["Zr", 0.9254, 0.2578, 0.1361], ["Zr", 0.423, 0.3819, 0.7675], ["O", 0.4825, 0.8202, 0.9056]]}, "run_times": ["r²SCAN and HSE06 on the channel's crystal in our DFT code (4 atoms): 11 s on 16 vCPUs (Intel Xeon).", "melt, quench and vibrations of the glass with PET-MAD, 6 runs (115 atoms): 1,049 to 3,280 s each on 4 vCPUs (AMD EPYC, Intel Xeon).", "r²SCAN relaxation of the glass in our DFT code, 6 runs (115 atoms): 118 to 645 s each on 16 vCPUs (AMD EPYC, Intel Xeon).", "levels of the glass in our DFT code, once with HSE06 and twice with dielectric-dependent PBE0, 6 runs (115 atoms): 189 to 731 s each on 16 vCPUs (AMD EPYC, Intel Xeon).", "melt and quench of the insulator on the channel with PET-MAD, 10 runs (297 atoms): 646 to 1,842 s each on 16 vCPUs (AMD EPYC, Intel Xeon).", "r²SCAN relaxation of the stack in our DFT code, 10 runs (387 atoms): 262 to 684 s each on 16 vCPUs (AMD EPYC, Intel Xeon)."]}